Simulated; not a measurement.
{"formula": "Y2MgS4", "space_group": "Cmc2_1", "property": "Raman spectrum", "method": {"name": "harmonic modes at Γ, from force constants, Born charges and Raman tensors by perturbation theory in r²SCAN, with Placzek's formula for a powder's areas at 532 nm and 300 K, off resonance", "program": "The DFT code, with our own scripts for the modes, their symmetries and their areas", "known_error": "In our tests on 40 insulators, half of 110 measured Raman lines were met within 1.4%, and nine in ten within 7%; the line of largest area was the one that is measured strongest in 8 of 10 crystals (whose spectra we took from memory), and no efficiency was set against a measured one."}, "notes": ["Strongest means of largest area. Widths aren't calculated, and a narrow line may stand taller.", "Only a few kinds of bond are examined in naming a mode's motion, so it may also stretch others.", "Stability away from Γ wasn't calculated.", "The remaining notes are on the crystal's structure and ground state.", "The gap in r²SCAN is typically 20 to 30% too narrow, by our tests."], "caution": "Some of these results are doubtful; see the notes after them.", "values": {"lines_allowed_by_symmetry": 39, "strongest_line_cm-1": 284, "strongest_line_percent_of_area": 14, "strongest_line_efficiency_1e-9_per_cm_per_sr": 89, "total_efficiency_1e-9_per_cm_per_sr": 660, "lines": [{"frequency_cm-1": 49, "symmetry": "A2", "area_percent_of_strongest": null, "kinetic_energy_and_motion": "Y 56%, S 35%"}, {"frequency_cm-1": 73, "symmetry": "A1", "area_percent_of_strongest": 59, "kinetic_energy_and_motion": "Y 61%, S 34%"}, {"frequency_cm-1": 80, "symmetry": "A2", "area_percent_of_strongest": 12, "kinetic_energy_and_motion": "Y 78%, S 22%"}, {"frequency_cm-1": 87, "symmetry": "A1", "area_percent_of_strongest": 5, "kinetic_energy_and_motion": "Y 61%, S 33%"}, {"frequency_cm-1": 91, "symmetry": "B1", "area_percent_of_strongest": "<1", "kinetic_energy_and_motion": "Y 84%, S 16%"}, {"frequency_cm-1": 110, "symmetry": "B2", "area_percent_of_strongest": 21, "kinetic_energy_and_motion": "Y 79%, S 19%"}, {"frequency_cm-1": 132, "symmetry": "B2", "area_percent_of_strongest": 22, "kinetic_energy_and_motion": "Y 76%, S 22%"}, {"frequency_cm-1": 139, "symmetry": "A1", "area_percent_of_strongest": 45, "kinetic_energy_and_motion": "Y 59%, S 37%"}, {"frequency_cm-1": 143, "symmetry": "A2", "area_percent_of_strongest": 1, "kinetic_energy_and_motion": "Mg 50%, Y 29%, S 21%"}, {"frequency_cm-1": 146, "symmetry": "B2", "area_percent_of_strongest": 13, "kinetic_energy_and_motion": "S 68%, Mg 16%, Y 16%"}, {"frequency_cm-1": 146, "symmetry": "B1", "area_percent_of_strongest": 6, "kinetic_energy_and_motion": "Mg 57%, Y 24%, S 19%"}, {"frequency_cm-1": 150, "symmetry": "B2", "area_percent_of_strongest": 13, "kinetic_energy_and_motion": "Y 71%, S 22%"}, {"frequency_cm-1": 167, "symmetry": "A1", "area_percent_of_strongest": 47, "kinetic_energy_and_motion": "S 55%, Y 43%"}, {"frequency_cm-1": 184, "symmetry": "A1", "area_percent_of_strongest": 18, "kinetic_energy_and_motion": "S 71%, Y 20%"}, {"frequency_cm-1": 194, "symmetry": "B2", "area_percent_of_strongest": 5, "kinetic_energy_and_motion": "S 72%, Mg 16%"}, {"frequency_cm-1": 203, "symmetry": "A1", "area_percent_of_strongest": 4, "kinetic_energy_and_motion": "S 45%, Mg 30%, Y 25%"}, {"frequency_cm-1": 203, "symmetry": "A2", "area_percent_of_strongest": 3, "kinetic_energy_and_motion": "S 73%, Mg 15%; stretches Y–S"}, {"frequency_cm-1": 203, "symmetry": "B1", "area_percent_of_strongest": 7, "kinetic_energy_and_motion": "S 83%, Y 15%; stretches Y–S"}, {"frequency_cm-1": 209, "symmetry": "A2", "area_percent_of_strongest": 62, "kinetic_energy_and_motion": "S 80%; stretches Y–S"}, {"frequency_cm-1": 210, "symmetry": "B1", "area_percent_of_strongest": 4, "kinetic_energy_and_motion": "S 74%, Y 15%; stretches Y–S"}, {"frequency_cm-1": 215, "symmetry": "B2", "area_percent_of_strongest": 3, "kinetic_energy_and_motion": "S 69%, Mg 21%; stretches Mg–S and Y–S"}, {"frequency_cm-1": 221, "symmetry": "B1", "area_percent_of_strongest": 33, "kinetic_energy_and_motion": "S 85%; stretches Mg–S and Y–S"}, {"frequency_cm-1": 224, "symmetry": "A2", "area_percent_of_strongest": "<1", "kinetic_energy_and_motion": "S 85%; stretches Y–S"}, {"frequency_cm-1": 233, "symmetry": "B2", "area_percent_of_strongest": 5, "kinetic_energy_and_motion": "S 70%, Y 28%; stretches Y–S"}, {"frequency_cm-1": 240, "symmetry": "A1", "area_percent_of_strongest": 25, "kinetic_energy_and_motion": "S 76%; stretches Y–S"}, {"frequency_cm-1": 243, "symmetry": "A1", "area_percent_of_strongest": 19, "kinetic_energy_and_motion": "S 48%, Mg 44%; stretches Mg–S and Y–S"}, {"frequency_cm-1": 250, "symmetry": "B2", "area_percent_of_strongest": 2, "kinetic_energy_and_motion": "Mg 75%, S 18%; stretches Mg–S"}, {"frequency_cm-1": 254, "symmetry": "A2", "area_percent_of_strongest": 3, "kinetic_energy_and_motion": "S 85%; stretches Mg–S and Y–S"}, {"frequency_cm-1": 254, "symmetry": "B1", "area_percent_of_strongest": 5, "kinetic_energy_and_motion": "S 85%; stretches Mg–S and Y–S"}, {"frequency_cm-1": 261, "symmetry": "A1", "area_percent_of_strongest": 20, "kinetic_energy_and_motion": "S 39%, Mg 33%, Y 28%"}, {"frequency_cm-1": 265, "symmetry": "B2", "area_percent_of_strongest": "<1", "kinetic_energy_and_motion": "S 91%; stretches Y–S"}, {"frequency_cm-1": 275, "symmetry": "B2", "area_percent_of_strongest": 2, "kinetic_energy_and_motion": "S 71%, Mg 19%; stretches Y–S and Mg–S"}, {"frequency_cm-1": 280, "symmetry": "A1", "area_percent_of_strongest": 96, "kinetic_energy_and_motion": "S 57%, Mg 38%; stretches Mg–S"}, {"frequency_cm-1": 284, "symmetry": "A1", "area_percent_of_strongest": 100, "kinetic_energy_and_motion": "S 86%; stretches Y–S"}, {"frequency_cm-1": 308, "symmetry": "A1", "area_percent_of_strongest": 49, "kinetic_energy_and_motion": "S 88%; stretches Y–S"}, {"frequency_cm-1": 310, "symmetry": "B2", "area_percent_of_strongest": 4, "kinetic_energy_and_motion": "S 95%; stretches Y–S"}, {"frequency_cm-1": 322, "symmetry": "A1", "area_percent_of_strongest": 20, "kinetic_energy_and_motion": "S 93%; stretches Y–S"}, {"frequency_cm-1": 331, "symmetry": "B2", "area_percent_of_strongest": 2, "kinetic_energy_and_motion": "S 80%; stretches Y–S"}, {"frequency_cm-1": 342, "symmetry": "B2", "area_percent_of_strongest": "<1", "kinetic_energy_and_motion": "S 63%, Mg 22%; stretches Y–S and Mg–S"}], "optical_modes_by_where_symmetry_allows_them": {"Raman": "7A2", "Raman and infrared": "13A1 + 6B1 + 13B2"}, "mean_electronic_permittivity": 5.94}, "structure": {"cell": {"a": 3.784, "b": 12.481, "c": 12.851}, "sites": [["Y", "4a", 0, 0.1184, 0], ["Y", "4a", 0, 0.3612, 0.2028], ["Mg", "4a", 0, 0.3751, 0.8394], ["S", "4a", 0, 0.013, 0.7903], ["S", "4a", 0, 0.2604, 0.3896], ["S", "4a", 0, 0.2901, 0.6504], ["S", "4a", 0, 0.4633, 0.0177]], "relaxed_in": "r²SCAN", "starting_structure": "a calculated one from the Materials Project"}, "ground_state": {"method": "r²SCAN", "program": "dft", "energy_above_hull_meV_per_atom": 20, "magnetic_order": "none"}, "notes_on_the_results": {"notes": ["Its lines under 50 cm⁻¹ aren't counted among the strongest, in the shares or in the efficiencies. They lie close to the laser's own line, and their areas go nearly as the inverse square of an unsure frequency. As calculated, and in percent of the strongest line above 50 cm⁻¹, the area is 28 at 49 cm⁻¹.", "The line at 280 cm⁻¹ is 96% as strong as the strongest, so a small error could make them change places.", "In the vibration at 284 cm⁻¹, with the largest move of an atom taken as 0.1 Å, the first-order changes of length include −0.03 to +0.04 Å for Mg–S (2.54 to 2.65 Å long, and changing most at 2.65) and −0.11 to +0.11 Å for Y–S (2.70 to 3.00 Å long, and changing most at 2.71).", "For the three strongest lines above 50 cm⁻¹, the sites with at least 15% of the kinetic energy are: S4 (46%) and S2 (33%) in the A1 line at 284 cm⁻¹; Mg (38%), S4 (24%), S1 (17%) and S3 (16%) in the A1 line at 280 cm⁻¹; S4 (43%) and S3 (28%) in the A2 line at 209 cm⁻¹. An element's sites are numbered in the structure's order.", "With a least direct gap of only 2.15 eV in r²SCAN, the Raman strengths are rough, and in our test a gap of 1.2 eV gave ZnO the wrong strongest line. They grow fast as a gap narrows, so any error in the gap shows in them, and a laser of 2.33 eV that is near the real gap, or above it, gives other strengths, by resonance.", "Polar modes are given at their transverse frequencies, with only the Raman area that is scattered within about 15 cm⁻¹ of those. Their longitudinal and oblique waves scatter at other frequencies, up to 369 cm⁻¹, and are left out of the lines, the total and the shares.", "The remaining notes are on the crystal's structure and ground state.", "Another structure of this formula, one from the Materials Project in space group Fd-3m, lies 9 meV per atom below the crystal."]}, "run_times": {"this_property": ["r²SCAN DFPT Γ-point phonons, permittivity and Born charges with their ground state (14 atoms, 80 k-points, further k-points of its own for the field's response): 73 s on 16 vCPUs (Intel Xeon).", "r²SCAN DFPT Raman tensors and χ⁽²⁾ with their ground state (14 atoms, 72 k-points, 300-point k-mesh for the density and further k-points of its own for the field's response): 2.8 min on 16 vCPUs (Intel Xeon).", "Together these used 64 vCPU-minutes."]}}